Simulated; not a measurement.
{"formula": "ZrTaS4", "space_group": "C2/m", "property": "optical response and colour of a metal", "method": {"name": "r²SCAN+rVV10", "program": "dft", "known_error": "In our tests on 21 metals, its reflectance near 633 nm missed the measured one by 4 percentage points in the median, but by 19 to 28 in copper, TiN and AuAl₂, and in an earlier test by 38 in VN."}, "notes": ["The spectrum is that of independent particles, without local fields or spin–orbit coupling. The free electrons' damping isn't calculated, but taken as 0.1 eV. The transitions between bands are smeared by 0.1 eV, and their lifetimes, which would smooth peaks and dips, are left out.", "A reflectance is a flat surface's at normal incidence, and the colour is that of its mirror reflection in daylight. They and ε are means over polarisations. The film is free-standing and has that mean ε, and the sunlight is AM1.5G. The sphere is far smaller than the wavelength, and a value for a range is a mean over photon energy.", "Local fields would change ε most for light polarised perpendicular to its layers.", "The lowest plasmon is taken as the first energy at which ε₁ rises through zero with an ε₂ under 2, or under 5 if that zero is sharp. The strongest peak of energy loss can lie far higher."], "structure": {"cell": {"a": 13.25, "b": 3.495, "c": 6.097, "beta": 116.99}, "sites": [["Zr", "2a", 0, 0, 0], ["Ta", "2d", 0, 0.5, 0.5], ["S", "4i", 0.1255, 0, 0.7813], ["S", "4i", 0.3729, 0, 0.6953]], "relaxed_in": "r²SCAN+rVV10", "starting_structure": "a calculated one from the Alexandria database"}, "values": {"unscreened_plasma_energy_of_free_electrons_eV": 3.43, "least_unscreened_plasma_energy_over_polarisations_eV": 1.09, "polarisation_of_plasmon_and_onset": "in the direction in which the crystal conducts best", "lowest_plasmon_eV": 1.28, "interband_onset_eV": null, "width_of_clear_window_above_plasmon_eV": 0.22, "reflectance_percent": {"450 nm": 34, "550 nm": 37, "633 nm": 33, "650 nm": 33}, "permittivity_at_633_nm": {"ε1": 9.2, "ε2": 7.5}, "interband_ε2": {"0.5 eV": 2.6, "0.75 eV": 2.8, "1 eV": 0.47, "1.25 eV": 0.09, "1.5 eV": 0.94, "2 eV": 7.6, "3 eV": 5.6, "5 eV": 5.4}, "colour_CIELAB": {"L*": 67, "a*": -5, "b*": 3, "C*": 6}, "sunlight_absorbed_by_an_opaque_piece_percent": 63, "daylight_through_a_10_nm_film_percent": 40, "width_of_hyperbolic_range_eV": 0.75, "absorption_of_a_small_sphere_in_water_um2_per_um3": {"400 to 700 nm": 16, "700 to 1350 nm": 8.6}, "mean_interband_ε2_from_800_to_2500_nm": 1.3}, "ground_state": {"method": "r²SCAN+rVV10", "program": "dft", "energy_above_hull_meV_per_atom": 43, "magnetic_order": "none"}, "notes_on_the_results": {"notes": ["The free electrons' plasma energy is 3.43 eV (4.4 along b, 3.9 along c and 1.1 perpendicular to the bc plane). The plasmon is given for light polarised in the direction in which the crystal conducts best. With the transitions between bands, the lowest plasmon lies at 1.28 eV, where that polarisation's ε₁ rises through zero and ε₂, with the free electrons' part, is 1.0.", "Up to 8 eV, the mean ε₂ of the transitions between bands has local peaks of 11 at 2.4 eV and 10 at 6.4 eV. For light polarised in the direction in which the crystal conducts best, the ε₂ of the transitions between bands is already over 1 at 0.3 eV, the lowest energy that is looked at, so no onset is given. But it falls under 1 higher up. Counting only energies below 5 eV, it stays there longest from 0.81 eV, and that stretch ends at 1.49 eV. It stays under 1 from the plasmon up to 1.49 eV, which is a clear window of 0.22 eV.", "At 633 nm, depending on the polarisation, the reflectance runs from 29 to 37%, a contrast of 8 points.", "Between 0.5 and 5 eV, a small sphere of it in water absorbs with its most prominent peak at 1.16 eV, where its cross-section for each volume is 34 μm² per μm³ and ε is −3.4 + 1.4i for the polarisation that absorbs most. The sphere's plasmon needs ε₁ near −3.5 and a small ε₂.", "From 0.48 eV to 1.23 eV the crystal is hyperbolic: ε₁ is negative for one polarisation and positive for another, and in both larger in size than ε₂. The loss matters least at 0.77 eV, where ε is −23 + 5.2i along b and 6.1 + 0.42i perpendicular to the bc plane. Its lower end is set by the positive ε₁, and just beyond it ε is 1.8 + 1.9i perpendicular to the bc plane. Its upper end is set by the negative ε₁, and just beyond it ε is −1.0 + 1.1i along b."]}, "run_times": {"this_property": ["r²SCAN+rVV10 single point with independent-particle optics (6 atoms, 525 k-points, 73 bands, k·p interpolation between the k-points): 70 s on 4 vCPUs (AMD EPYC)."]}}